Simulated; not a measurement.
{"formula": "C14H8S4", "space_group": "P-1", "property": "effective masses", "method": {"name": "r²SCAN+rVV10 without spin–orbit coupling or phonons, as the bare bands' conductivity masses, averaged over each edge's carriers at 300 K", "program": "The DFT code and BoltzTraP2 26.3.1"}, "notes": ["A carrier's mass is the harmonic mean over directions.", "The distance to the next band is the least at one k-point, among the states within 0.1 eV of the edge.", "Values are capped at 50 mₑ. A heavier mass is only rough, and the interpolation's noise can make it far too light.", "Coordinates of k are in the reciprocal axes of the conventional cell.", "The remaining notes are on the crystal's structure and ground state.", "In a crystal of molecules, the gap in r²SCAN+rVV10 was typically 35 to 45% narrower than by G₀W₀ in our tests."], "structure": {"cell": {"a": 8.56, "b": 9.405, "c": 9.489, "alpha": 73.57, "beta": 62.96, "gamma": 65.23}, "sites": [["C", "2i", 0.007, 0.4512, 0.4555], ["C", "2i", 0.0089, 0.1892, 0.07], ["C", "2i", 0.0385, 0.7576, 0.6375], ["C", "2i", 0.0447, 0.3301, 0.2225], ["C", "2i", 0.0702, 0.3025, 0.0758], ["C", "2i", 0.0735, 0.898, 0.791], ["C", "2i", 0.0961, 0.8726, 0.6442], ["C", "2i", 0.4164, 0.427, 0.7023], ["C", "2i", 0.4242, 0.8456, 0.1247], ["C", "2i", 0.4492, 0.279, 0.671], ["C", "2i", 0.4585, 0.6973, 0.0933], ["C", "2i", 0.4622, 0.438, 0.821], ["C", "2i", 0.4722, 0.8573, 0.2416], ["C", "2i", 0.4902, 0.0448, 0.5498], ["H", "2i", 0.0249, 0.1712, 0.9556], ["H", "2i", 0.1225, 0.9855, 0.7946], ["H", "2i", 0.135, 0.3697, 0.9674], ["H", "2i", 0.1603, 0.9405, 0.5359], ["H", "2i", 0.3566, 0.5326, 0.6345], ["H", "2i", 0.3582, 0.9513, 0.0607], ["H", "2i", 0.4203, 0.689, 0.0024], ["H", "2i", 0.4381, 0.5537, 0.8431], ["S", "2i", 0.0682, 0.7117, 0.4591], ["S", "2i", 0.1087, 0.4734, 0.2462], ["S", "2i", 0.3942, 0.251, 0.5269], ["S", "2i", 0.443, 0.0373, 0.2868]], "relaxed_in": "r²SCAN+rVV10", "starting_structure": "a measured one from the Crystallography Open Database"}, "values": {"electron_mass_mₑ": 4.5, "electron_masses_by_direction_mₑ": {"at 3° from [01−1]": 1.9, "at 9° from [011]": 9.6, "at 8° from the normal to the bc plane": 24}, "electron_density_of_states_mass_mₑ": 7.2, "effective_density_of_conduction_states_at_300_K_per_cm3": 4.8e+20, "conduction_bottom_at": "zone-boundary point k = (0, 0, 0.5)", "distance_to_the_next_conduction_band_eV": 0.0, "hole_mass_mₑ": 6.8, "hole_masses_by_direction_mₑ": {"at 10° from [1−1−1]": 3.0, "at 9° from [1−11]": 11, "at 15° from [11−1]": "over 50"}, "hole_density_of_states_mass_mₑ": 7.4, "effective_density_of_valence_states_at_300_K_per_cm3": 5.1e+20, "valence_top_at": "zone-boundary point k = (0.5, 0.5, 0.5)", "distance_to_the_next_valence_band_eV": 0.03}, "ground_state": {"method": "r²SCAN+rVV10", "program": "dft", "energy_above_hull_meV_per_atom": 199, "magnetic_order": "none"}, "notes_on_the_results": {"notes": ["Holes, whose edge lies at the zone-boundary point k = (0.5, 0.5, 0.5): 3.02 mₑ at 10° from [1−1−1], 10.6 at 9° from [1−11] and 75 at 15° from [11−1], with a harmonic mean of 6.84. Their density-of-states mass, with all bands and valleys, is 7.45 mₑ. At the edge's own wavevector, the next band lies 0.21 eV lower. Among the states within 0.1 eV of the edge, that vertical distance falls to about 0.03 eV."], "on_the_method": {"known_error": "We have no test on crystals of molecules or on bands as narrow as its electrons' and holes', whose masses depend strongly on the functional, and whose real carriers often hop as small polarons."}}, "run_times": {"this_property": ["r²SCAN+rVV10 single point with band energies, 6 runs (52 atoms, 3×3×3 k-mesh): from 9 s (bands at 1 k-point) to 87 s (bands at 320 k-points) on 16 vCPUs (Intel Xeon), summing to 4.6 min.", "BoltzTraP2, band interpolation and Boltzmann transport (52 atoms, 6 bands, 568 irreducible k-points): 5 s on 4 vCPUs (AMD EPYC).", "Together these used 73 vCPU-minutes."]}}